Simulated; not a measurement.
{"formula": "Sr2LuIrO6", "space_group": "P2_1/c", "property": "surface energy and work function", "of": {"face": "(1 0 -1)", "termination": "O, with O at 0.15 Å and O at 0.96 Å beneath it as cut"}, "method": {"name": "r²SCAN on a slab", "program": "dft", "known_error": "In our r²SCAN tests on four faces of Fe and Ni, work functions were 0.25 to 1.0 eV too low, and Fe's mean surface energy matched measurement; other magnets' are untested."}, "notes": ["The slab was started in the crystal's magnetic order, and no other was tried at the face.", "The surface stress is rough: in our test on one face of a metal, it went from 0.8 to 1.9 N/m with the mesh and the thickness.", "The moments are sizes, for each element's outermost atoms, however deep those lie. Each is within a sphere whose radius is about 0.4 of its atom's shortest bond, so a change in that bond at the face changes the value by that alone.", "The cut breaks 12.9 Sr–O (2.55 to 2.79 Å), 4.3 Ir–O (1.96 Å) and 4.3 Lu–O (2.17 Å) bonds per nm², besides 4.3 Sr–O (3.21 Å) contacts, for the two new faces together.", "The slab is bare and stoichiometric. A learned potential (PET-OMat) chose its cut and starting positions, from which r²SCAN relaxed it. A reconstruction may have been missed, and no other thickness was tried.", "The values leave out spin–orbit coupling.", "The remaining notes are on the crystal's structure and ground state.", "Without a U, r²SCAN can turn an insulating oxide or halide with moments into a metal.", "The magnetic orders were compared without spin–orbit coupling, which is strong on Ir, and can change which is lowest.", "r²SCAN can give a metal moments that are too large, or that the real one lacks, and can choose the wrong order."], "caution": "The crystal's structure or ground state is in some doubt; see the notes after the results.", "structure": {"cell": {"a": 5.744, "b": 5.744, "c": 9.919, "beta": 125.1}, "sites": [["Sr", "4e", 0.2566, 0.0278, 0.7511], ["Lu", "2a", 0, 0, 0], ["Ir", "2d", 0.5, 0, 0.5], ["O", "4e", 0.1993, 0.0107, 0.2626], ["O", "4e", 0.2641, 0.7068, 0.0327], ["O", "4e", 0.3287, 0.2301, 0.0338]], "relaxed_in": "r²SCAN", "starting_structure": "a calculated one from the Materials Project", "slab": {"atoms": 40, "thickness_A": 11.5, "surface_cell": {"a": 5.74, "b": 8.12, "gamma": 90.0}}}, "values": {"surface_energy_J_per_m2": 1.48, "work_function_eV": 4.69, "tensile_surface_stress_averaged_over_directions_N_per_m": 0.9, "outer_atoms_move_out_from_slab_middle_A": {"O": -0.36}, "moment_within_spheres_of_topmost_atoms_μB": {"Ir": 0.73}, "their_moment_within_spheres_in_the_crystal_μB": {"Ir": 0.85}}, "ground_state": {"method": "r²SCAN", "program": "dft", "energy_above_hull_meV_per_atom": 0, "magnetic_order": "ferromagnetic"}, "notes_on_the_results": {"notes": ["The remaining notes are on the crystal's structure and ground state.", "The gap depends on the magnetic order: on the k-points of the final runs in r²SCAN, an order with opposed spins at +18.1 meV per Ir has a gap of about 0.3 eV, where the given order has none.", "Spin–orbit coupling takes the ground state's density of states at the Fermi level from 0.32 to 0.24 per eV per atom.", "By the formula's charges, its Ir has four 5d electrons, and in an octahedron spin–orbit coupling usually leaves such an ion with no moment (J = 0). So the real crystal may well have no moments on Ir, and no order of them. In our tests K₂OsBr₆ and Ba₂YIrO₆ kept their moments even with the coupling, though both are really non-magnetic (Warzanowski et al., doi:10.1103/PhysRevB.108.125120, 2023; and Hammerath et al., arXiv:1707.06027, 2017)."]}, "run_times": {"this_property": ["The learned potential PET-OMat, first guess at the structure, which DFT may not use (20 atoms): 8 s on 4 vCPUs (AMD EPYC).", "The learned potential PET-OMat, screening and relaxations of candidate slabs, 3 runs (at most 96 atoms): from 2.2 min (1 face) to 11 min (14 faces) on 16 vCPUs (AMD EPYC), summing to 16 min.", "r²SCAN relaxation in a fixed cell, 4 runs (40 atoms, spin-polarised, cell with vacuum): from 2.6 min (35 k-points, 7 steps) to 5.1 min (49 k-points, 10 steps) on 16 vCPUs (AMD EPYC), summing to 15 min.", "r²SCAN single point, 7 runs (spin-polarised): from 70 s (20 atoms, 800 k-points) to 6.4 min (40 atoms, 70 k-points, cell with vacuum) on 16 vCPUs, summing to 22 min.", "Together these used 14 vCPU-hours.", "These runs were for 4 cuts of its faces together."]}}